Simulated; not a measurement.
{"formula": "Sr3Ag2Ga4", "space_group": "C2/m", "property": "plasma frequency and Fermi velocity", "method": {"name": "r²SCAN", "program": "The DFT code and BoltzTraP2 26.3.1", "known_error": "In our tests on 28 metals, its plasma frequencies missed the measured ones by 13% in the median and were mostly too high, most of all in the magnets Fe and FeSn, at 1.7 and 2.6 times the measured."}, "notes": ["BoltzTraP2 interpolated the bands from 746 irreducible k-points. The sums over the Fermi surface are at 300 K, without spin–orbit coupling. The plasma frequency is Drude's, unscreened. All electrons are taken to have one mean free path λ, which isn't calculated. Correlations that make electrons heavier are left out."], "values": {"plasma_frequency_eV": 3.57, "rms_fermi_velocity_1e5_m_per_s": 5.1, "resistivity_times_mean_free_path_1e-16_ohm_m2": 21.7, "lowest_plasma_frequency_eV": 2.59, "highest_plasma_frequency_eV": 4.27, "resistivity_times_mean_free_path_along_best_axis_1e-16_ohm_m2": 15.6, "resistivity_times_mean_free_path_along_worst_axis_1e-16_ohm_m2": 37.2}, "structure": {"cell": {"a": 11.6, "b": 4.556, "c": 9.03, "beta": 106.73}, "sites": [["Sr", "2a", 0, 0, 0], ["Sr", "4i", 0.3251, 0, 0.3386], ["Ag", "4i", 0.3956, 0, 0.7264], ["Ga", "4i", 0.0386, 0, 0.3803], ["Ga", "4i", 0.2675, 0, 0.937]], "relaxed_in": "r²SCAN", "starting_structure": "a calculated one from the Alexandria database"}, "ground_state": {"method": "r²SCAN", "program": "dft", "energy_above_hull_meV_per_atom": 52, "magnetic_order": "none"}, "notes_on_the_results": {"notes": ["The plasma frequency is 4.27 eV along b, 3.65 normal to the ab plane and 2.59 along a, with a root mean square of 3.57. On their own k-mesh, these sums have 0.48 states per eV and atom at the Fermi level.", "The resistivity times λ is 15.6 × 10⁻¹⁶ Ω m² along b, 21.0 at 5° from the normal to the ab plane and 37.2 at 5° from a, with a harmonic mean of 21.7."]}, "run_times": {"this_property": ["r²SCAN single point with band energies, 5 runs (9 atoms, 240 k-points): from 16 s (bands at 112 k-points) to 25 s (bands at 320 k-points) on 16 vCPUs (AMD EPYC), summing to 1.9 min.", "BoltzTraP2, band interpolation and Boltzmann transport, 3 runs (9 atoms, 5 bands): from 5 s (112 irreducible k-points) to 6 s (262 irreducible k-points) on 4 vCPUs (AMD EPYC), summing to 16 s.", "Together these used 31 vCPU-minutes."]}}